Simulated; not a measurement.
{"formula": "C6H5Cu2N5", "space_group": "P2_1/c", "property": "doping limits", "method": {"name": "r²SCAN+rVV10 supercells of the charged native defects, at one k-point, corrected for their size, and set against HSE06's band edges", "program": "VASP 6.6.1, with our DFT code for the band edges and the permittivity, and pydefect 0.10.1 for the correction", "known_error": "Where two crystals' limits differed by 0.75 eV or more, the one with the lower value had reached the higher measured carrier density in 26 of 26 p-type pairs, mostly against three oxides, and 36 of 47 n-type ones, and in wide gaps the limits can be too hopeful by 0.7 eV or more."}, "notes": ["A limit is the Fermi level at which the first of these native defects costs nothing, and says nothing of whether a dopant dissolves or is shallow.", "The remaining notes are on the crystal's structure and ground state.", "The gap in r²SCAN+rVV10 is typically 20 to 30% too narrow, by our tests."], "caution": "Some of these results are doubtful; see the notes after them.", "values": {"host_band_gap_eV": 3.0, "p_type_limit_above_valence_band_eV": 1.17, "n_type_limit_below_conduction_band_eV": null, "growth_for_these_limits": "the one that needs the least gas", "are_only_lower_bounds": true}, "structure": {"cell": {"a": 7.113, "b": 14.735, "c": 7.484, "beta": 92.36}, "sites": [["Cu", "4e", 0.0194, 0.0655, 0.0911], ["Cu", "4e", 0.4738, 0.0586, 0.6077], ["C", "4e", 0.0729, 0.7432, 0.9536], ["C", "4e", 0.1616, 0.0416, 0.8727], ["C", "4e", 0.1812, 0.6637, 0.935], ["C", "4e", 0.3242, 0.6731, 0.3616], ["C", "4e", 0.3388, 0.0466, 0.372], ["C", "4e", 0.4298, 0.7493, 0.8457], ["N", "4e", 0.1051, 0.239, 0.4923], ["N", "4e", 0.1456, 0.6749, 0.4137], ["N", "4e", 0.2089, 0.068, 0.2793], ["N", "4e", 0.2876, 0.0591, 0.7822], ["N", "4e", 0.3568, 0.6671, 0.8827], ["H", "4e", 0.1224, 0.5977, 0.9645], ["H", "4e", 0.1507, 0.1802, 0.4384], ["H", "4e", 0.1654, 0.2025, 0.9527], ["H", "4e", 0.382, 0.607, 0.3317], ["H", "4e", 0.4262, 0.2484, 0.1958]], "relaxed_in": "r²SCAN+rVV10", "starting_structure": "a measured one from the Crystallography Open Database"}, "ground_state": {"method": "r²SCAN+rVV10", "program": "our DFT code", "energy_above_hull_meV_per_atom": 219, "magnetic_order": "none"}, "notes_on_the_results": {"notes": ["The limits are from vacancies of Cu, C, N and H; the vacancies of whole C₄N₃H₅ and CN groups; interstitial Cu, C, N and H; the antisites Cu on C, Cu on N, Cu on H, C on Cu, C on N, C on H, N on Cu, N on C, N on H, H on Cu, H on C and H on N. Of the sites of C, N and H, only three each were calculated. Net charges are in brackets, with any spin. The elements' usual charges are no guide here, so each is taken with its electrons paired at growing charges of both signs, up to one that is too great for it, and beyond 4 only as far as its ions' full charges lead. Unpaired electrons are tried where one of those states has a level for them. A listed state needn't be the defect's stable one anywhere in the gap, and at a high charge may include carriers that the host traps beside it. A defect that rebuilds its bonds in a way that wasn't calculated may cost less, which would make a limit too hopeful. No group was calculated as an interstitial. The supercell has 144 atoms, and its images lie 10.1 Å apart. There, at one mean-value k-point, away from Γ, VASP relaxed 396 defect structures with PBEsol, and then, with r²SCAN+rVV10, each defect's best at each charge that it held. A relaxation stops, often at its first step in the second functional, once it is predicted to gain under 4 meV more in the first or 8 meV in the second, and that gain is counted. One that runs out of steps may have up to 50 meV left. The size correction (after Kumagai and Oba) uses a static permittivity of 3.9 to 5.3 by axis.", "Aligned by the mean electrostatic potential, HSE06's valence-band top lies 0.81 eV below r²SCAN+rVV10's, and its conduction-band bottom 0.37 eV above r²SCAN+rVV10's, whose gap is 1.82 eV with the supercell's settings. HSE06 can make a gap this wide too narrow, and both limits too hopeful. In our tests the limits were up to 0.7 eV too hopeful in main-group oxides and nitrides, and the gaps fell shortest in salts, while those of titanates and a tantalate were about right. The chemical potentials are bounded by the crystal's competing phases, calculated in our DFT code with r²SCAN+rVV10 at 0 K, and by H₂ and N₂ at 1000 K and 1 bar, with free energies from CODATA and the NIST-JANAF tables. Any lower form of its own formula is ignored. These energies put the crystal 219 meV per atom above its competing phases of other formulas, so it is taken as level with them, which narrows the chemical potentials' range or fixes them. No growth is in equilibrium with so unstable a crystal. Its own atoms' chemical potentials are on average 0.22 eV higher than those that are used, and one element's may be many times that, which could shift a limit either way.", "p-type limit: 1.17 eV, counted from the valence-band top into the gap. With the Fermi level there, N on C (+) costs nothing. This is with chemical potentials, counted from the elements at 0 K, of 0.00 eV for Cu, 0.00 eV for C, −0.13 eV for N and −0.44 eV for H, in equilibrium with elemental C, elemental Cu, solid C₃H₆N₆ and solid NH₃ from the Materials Project. By these energies the crystal can't form from H₂ and N₂ at 1000 K and 1 bar (−0.71 eV for H and −1.03 eV for N), so the growth that needs the least of those gases is taken, whether or not it is the best. For p-type doping it is usually the worst.", "In that growth, with the Fermi level at the valence-band top, the formation energies, in the order in which the donors would pin it, are −1.17 eV for N on C (+), −0.94 eV for the CN vacancy (+), −0.09 eV for interstitial H (+), 0.20 eV for interstitial Cu (+), 0.72 eV for H on C (+), 1.02 eV for the N vacancy (+), 2.93 eV for Cu on N (2+), 3.14 eV for H on N (2+), 1.87 eV for C on Cu (+), 1.88 eV for the H vacancy (+), 2.34 eV for Cu on C (+), 2.92 eV for interstitial C (+, spin 1/2), 2.95 eV for H on N (+, spin 1/2), 3.06 eV for C on N (+), 3.25 eV for interstitial N (+) and 4.10 eV for Cu on N (+, spin 1/2). Where a defect costs more at a greater charge, by these energies it never takes that charge with the Fermi level in the gap. N on C (+) has 1 N at 1.14 Å, where C had 1 N at 1.17 Å.", "n-type limit: not settled, since the atoms didn't settle around one form of H on C (−), which might pin first. The structures that did settle put it at 0.55 eV or more, counted from the conduction-band bottom into the gap. With the Fermi level at that value, H on C (−) costs nothing. This is with chemical potentials, counted from the elements at 0 K, of 0.00 eV for Cu, 0.00 eV for C, 0.00 eV for N and −0.58 eV for H, in equilibrium with elemental C, elemental Cu and solid C₃H₆N₆. By these energies the crystal can't form from H₂ and N₂ at 1000 K and 1 bar (−0.71 eV for H and −1.03 eV for N), so the growth that needs the least of those gases is taken, whether or not it is the best. For p-type doping it is usually the worst.", "In that growth, with the Fermi level at the conduction-band bottom, the formation energies, in the order in which the acceptors would pin it, are −0.55 eV for H on C (−), −0.30 eV for the Cu vacancy (−), −0.15 eV for the H vacancy (−), 0.65 eV for N on Cu (2−), 0.36 eV for interstitial H (−), 0.44 eV for C on N (−), 0.53 eV for H on Cu (−, spin 1/2), 0.67 eV for the N vacancy (−), 0.92 eV for N on Cu (−, spin 1/2), 2.33 eV for the C vacancy (2−), 1.27 eV for N on C (−), 3.12 eV for Cu on N (2−), 1.85 eV for the C vacancy (−, spin 1/2), 1.89 eV for interstitial Cu (−), 4.01 eV for C on Cu (2−, spin 1/2), 4.07 eV for N on H (2−), 6.19 eV for C on Cu (3−), 2.21 eV for C on Cu (−), 2.42 eV for Cu on C (−), 2.52 eV for Cu on N (−, spin 1/2), 5.24 eV for H on N (2−), 3.13 eV for interstitial N (−), 3.36 eV for N on H (−, spin 1/2), 3.78 eV for interstitial C (−, spin 1/2), 4.12 eV for C on H (−) and 4.23 eV for H on N (−, spin 1/2). Where a defect costs more at a greater charge, by these energies it never takes that charge with the Fermi level in the gap. For a lower form of Cu on C (−) there is only a rough estimate from PBEsol, by which it would pin the Fermi level later. H on C (−) has 1 N at 1.02 Å, where C had 2 N at 1.35 Å and 1 C at 1.41 Å (of which 1 C is now 2.48 Å away and 1 N is now 2.38 Å away), and lies 1.4 Å off the site, and one H atom has moved 1.4 Å towards the defect's site.", "The Cu vacancy (+), the C vacancy (2+), the C vacancy (+), the N vacancy (3+), the N vacancy (2+), the H vacancy (3+), the H vacancy (2+), the C₄N₃H₅ vacancy (2+), the C₄N₃H₅ vacancy (+), the CN vacancy (3+), the CN vacancy (2+), interstitial Cu (3+), interstitial Cu (2+), interstitial C (2+), interstitial N (3+), interstitial N (2+), interstitial H (3+), interstitial H (2+), Cu on C (3+), Cu on C (2+), Cu on N (4+), Cu on N (3+), Cu on H (2+), Cu on H (+), C on Cu (3+), C on Cu (2+), C on N (3+), C on N (2+), C on H (+), C on H (3+), C on H (2+), N on Cu (2+), N on Cu (+), N on C (3+), N on C (2+), N on H (2+), N on H (+), H on Cu (2+), H on Cu (+), H on C (3+), H on C (2+), H on N (4+) and H on N (3+) are left out, since each doesn't hold that charge here, and takes electrons from the valence band or from distant atoms. The Cu vacancy (3−), the Cu vacancy (2−), the C vacancy (4−), the C vacancy (3−), the N vacancy (3−), the N vacancy (2−), the H vacancy (3−), the H vacancy (2−), the C₄N₃H₅ vacancy (2−), the C₄N₃H₅ vacancy (−), the CN vacancy (−), interstitial Cu (3−), interstitial Cu (2−), interstitial C (2−), interstitial N (3−), interstitial N (2−), interstitial H (3−), interstitial H (2−), Cu on C (3−), Cu on C (2−), Cu on N (4−), Cu on N (3−), Cu on H (2−), Cu on H (−), C on N (3−), C on N (2−), C on H (3−), C on H (2−), N on Cu (4−), N on Cu (3−), N on C (3−), N on C (2−), N on H (4−), N on H (3−), H on Cu (2−), H on C (3−), H on C (2−) and H on N (4−) are left out, since each doesn't hold that charge here, and gives electrons to the conduction band or to distant atoms. H on N (3−) is left out, since it gave no energy, so a limit may in truth lie deeper in the gap. Whether a defect holds a charge was tested only in PBEsol or r²SCAN, so a state that is left out might be held with the Fermi level between r²SCAN's band edge and HSE06's. One of the runs for each of the C vacancy (2+), the N vacancy (3+), interstitial C (2+), interstitial N (+), interstitial N (3+), interstitial H (+), Cu on C (+), Cu on C (3+), Cu on N (4+), N on H (2+), H on Cu (2+), H on C (+), H on C (3+), H on N (2+), H on N (4+), the Cu vacancy (3−), the C vacancy (2−), the C vacancy (4−), the N vacancy (−), the N vacancy (3−), interstitial C (2−), interstitial N (−), interstitial N (3−), interstitial H (3−), Cu on N (2−), Cu on N (4−), C on Cu (3−), C on H (−), C on H (3−), N on Cu (2−), N on Cu (4−), N on H (2−), N on H (4−), H on Cu (2−), H on C (−), H on C (3−), H on N (2−) and H on N (4−) gave no usable energy, so a cheaper form may have been missed. A hole or an electron in a wide orbital that is made of a band's own states is taken to move with that band's edge from r²SCAN to HSE06. The formation energies above include that change, which is 0.74 eV for Cu on N (2−), 0.37 eV for Cu on N (−, spin 1/2), 1.49 eV for C on Cu (3−), 0.37 eV for C on Cu (2−, spin 1/2), 0.74 eV for N on C (−), 0.74 eV for N on H (2−), 0.37 eV for N on H (−, spin 1/2), 0.37 eV for H on Cu (−, spin 1/2) and 0.74 eV for H on N (2−).", "The remaining notes are on the crystal's structure and ground state.", "Its volume ends 7% smaller and its cell's c ends 7% shorter than in the measured structure from which it began."]}, "run_times": {"this_property": ["Our DFT code, r²SCAN single point, 2 runs (72 atoms): 12 s (12 k-points) and 21 s (48 k-points) on 16 vCPUs (AMD EPYC).", "Our DFT code, r²SCAN single point with band energies, 4 runs (72 atoms): from 20 s (12 k-points, bands at 29 k-points) to 31 s (12 k-points, bands at 40 k-points) on 16 vCPUs, summing to 1.8 min.", "Our DFT code, HSE06 single point with band energies (72 atoms, 12 k-points, bands at 2 k-points): 4.9 min on 32 vCPUs (Intel Xeon).", "Our DFT code, r²SCAN DFPT Γ-point phonons, permittivity and Born charges with their ground state (72 atoms, 24 k-points, further k-points of its own for the field's response): 14 min on 16 vCPUs (Intel Xeon).", "pydefect, finite-size charge corrections, 373 runs: 2 to 5 s each on 4 vCPUs, summing to 21 min.", "Its runs, timed or not, include those on the perfect crystal, and any on an element, but not those behind its hull of competing phases."]}}